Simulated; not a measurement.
{"series": "Wet etching of GeH(GeH₃)(OH)–GeH₃, with 3 further water molecules", "what_changes": "the etchant", "about": "These values are gathered from the members' own records, and the series may have further members that aren't given here. A pair of members is compared in the methods that have both. The methods disagree on it if two put it in opposite orders, each by more than any stated margin, and it's otherwise too close to tell if one is within that margin. Signs are counted likewise. A percentage is null where the mean size is within the margin. Agreement between methods doesn't show that they're right.", "quantities": [{"quantity": "the free-energy barrier at 25 °C, in kJ/mol, as the largest rise from the separate reactants, their complex or an intermediate", "methods_and_checks": ["Each cluster is a free molecule, whose name gives the bond that breaks after a dash, or as atoms 1 and 2 of its SMILES, and one step's rate isn't a film's etch rate. The functionals' values are def2-TZVPD single points by PySCF 2.15.1, in SMD water unless another continuum is named, on B3LYP-D4's structures, which a learned potential proposed, and with B3LYP-D4's vibrations. Any CCSD(T) is Psi4 1.11's DLPNO, with MP2's correction to the basis limit and ωB97M-V's solvation. The separate reactants are the cluster alone, and the etchant with its waters, each at 1 mol/L but for water, which is pure. Every method's barrier is along the path whose top is the lowest found by ωB97M-V, though it may start from a minimum beside that path, and every method's highest free energy is on that same path, which needn't be the lowest by the other methods. These calculations missed their check against measurements. ωB97M-V's barriers are 13 kJ/mol (17%) off on average for molecules in water, and order 49 of 53 clearly different pairs rightly, but its differences are about as far off as the measured ones are large. Against films' etch rates it's 27 kJ/mol (30%) off for Si, Ge and their compounds, and 44 (54%) too low for metals' oxides. It orders only 24 of 35 clear pairs of films rightly, and wrongly makes nitride faster than silica in dilute HF, and Ge slower than Si in H₂O₂.", {"for": ["OH⁻", "H₃O⁺ (hydrolysis)", "water, helped by H₃PO₄", "water, helped by NH₃", "OH⁻ with N(CH₃)₄⁺"], "about": "Water's own path also runs in such a bath, so a barrier above water's doesn't mean that this etchant slows the step."}, {"for": ["H₃O⁺ (hydrolysis)"], "about": "H₃O⁺ has to stay beside the bond, and one of its own few waters attacks, so its barrier is probably higher than in a bath. "}, {"for": ["HF with H₃O⁺", "F⁻ with NH₄⁺", "HF₂⁻ with NH₄⁺", "OH⁻ with N(CH₃)₄⁺", "H₂O₂ with HF, as an oxidant", "H₂O₂ with F⁻, as an oxidant", "H₂O₂ with NH₃, as an oxidant", "H₂O₂ with HCl, as an oxidant", "peracetic acid with HF, as an oxidant", "H₂SO₅, as an oxidant"], "about": "The etchant's parts start together, and the cost of bringing them together from a dilute bath is left out."}, {"for": ["H₂O₂, as an oxidant", "HO₂⁻, as an oxidant", "peracetic acid, as an oxidant", "H₂O₂ with HF, as an oxidant", "H₂O₂ with F⁻, as an oxidant", "H₂O₂ with NH₃, as an oxidant", "H₂O₂ with HCl, as an oxidant", "peracetic acid with HF, as an oxidant", "H₂SO₅, as an oxidant"], "about": "In our oxidations by peroxides, ωB97M-V is on average 14 kJ/mol (about 12% of the barrier) above CCSD(T) at 100 highest saddles whose O–O is over 1.7 Å, by up to 49, but on average level with it at 292 shorter ones. So a barrier with a long O–O is probably too high, and its choice between two mechanisms with unlike O–O lengths is unreliable."}, {"for": ["H₂O₂, as an oxidant", "HO₂⁻, as an oxidant", "peracetic acid, as an oxidant", "H₂O₂ with HF, as an oxidant", "H₂O₂ with F⁻, as an oxidant", "H₂O₂ with NH₃, as an oxidant", "H₂O₂ with HCl, as an oxidant", "peracetic acid with HF, as an oxidant", "H₂SO₅, as an oxidant"], "about": "The products' complex is the lowest oxidised form that was found, which may lie further steps beyond the last saddle."}], "members": [{"member": "water", "note": "Direct. Its record lists a doubt.", "ωB97M-V": 141.8, "PBE0-D3(BJ)": 141.6, "r²SCAN-D4": 136.6, "LC-ωPBE-D3(BJ)": 156.0, "ωB97M-V in C-PCM": 151.2}, {"member": "OH⁻", "note": "Associative.", "ωB97M-V": 78.8, "PBE0-D3(BJ)": 76.5, "r²SCAN-D4": 67.8, "LC-ωPBE-D3(BJ)": 89.6, "ωB97M-V in C-PCM": 70.1}, {"member": "H₃O⁺ (hydrolysis)", "note": "Direct.", "ωB97M-V": 168.7, "PBE0-D3(BJ)": 168.3, "r²SCAN-D4": 165.5, "LC-ωPBE-D3(BJ)": 184.0, "ωB97M-V in C-PCM": 188.2}, {"member": "HF", "note": "Direct.", "ωB97M-V": 134.2, "PBE0-D3(BJ)": 135.8, "r²SCAN-D4": 127.7, "LC-ωPBE-D3(BJ)": 148.9, "ωB97M-V in C-PCM": 145.4}, {"member": "F⁻", "note": "Direct.", "ωB97M-V": 126.4, "PBE0-D3(BJ)": 124.6, "r²SCAN-D4": 112.9, "LC-ωPBE-D3(BJ)": 138.9, "ωB97M-V in C-PCM": 115.1}, {"member": "HF₂⁻", "note": "Direct.", "ωB97M-V": 134.4, "PBE0-D3(BJ)": 131.1, "r²SCAN-D4": 118.2, "LC-ωPBE-D3(BJ)": 146.6, "ωB97M-V in C-PCM": 125.4}, {"member": "HF with H₃O⁺", "note": "Associative. Its zero leaves out the coming together of HF and H₃O⁺ from a dilute bath, whose free energy is +21 kJ/mol by ωB97M-V at 1 mol/L, from three waters round each. Its record lists a doubt.", "ωB97M-V": 139.3, "PBE0-D3(BJ)": 144.3, "r²SCAN-D4": 143.5, "LC-ωPBE-D3(BJ)": 157.7, "ωB97M-V in C-PCM": 169.4}, {"member": "F⁻ with NH₄⁺", "note": "Direct. Its zero leaves out the coming together of F⁻ and NH₄⁺ from a dilute bath, whose free energy is −6 kJ/mol by ωB97M-V at 1 mol/L, from three waters round each.", "ωB97M-V": 135.8, "PBE0-D3(BJ)": 138.2, "r²SCAN-D4": 127.4, "LC-ωPBE-D3(BJ)": 148.9, "ωB97M-V in C-PCM": 132.7}, {"member": "HF₂⁻ with NH₄⁺", "note": "Direct. Its zero leaves out the coming together of HF₂⁻ and NH₄⁺ from a dilute bath, whose free energy is +11 kJ/mol by ωB97M-V at 1 mol/L, from three waters round each. Its record lists a doubt.", "ωB97M-V": 137.0, "PBE0-D3(BJ)": 139.2, "r²SCAN-D4": 132.9, "LC-ωPBE-D3(BJ)": 153.1, "ωB97M-V in C-PCM": 138.8}, {"member": "water, helped by H₃PO₄", "note": "Direct. Its record lists a doubt.", "ωB97M-V": 149.3, "PBE0-D3(BJ)": 145.8, "r²SCAN-D4": 142.5, "LC-ωPBE-D3(BJ)": 160.7, "ωB97M-V in C-PCM": 165.6}, {"member": "water, helped by NH₃", "note": "Associative.", "ωB97M-V": 116.0, "PBE0-D3(BJ)": 107.0, "r²SCAN-D4": 97.9, "LC-ωPBE-D3(BJ)": 118.1, "ωB97M-V in C-PCM": 115.7}, {"member": "OH⁻ with N(CH₃)₄⁺", "note": "Associative. Its zero leaves out the coming together of C₄H₁₂N⁺ and OH⁻ from a dilute bath, whose free energy is +6 kJ/mol by ωB97M-V at 1 mol/L, from three waters round each. Its record lists a doubt.", "ωB97M-V": 67.1, "PBE0-D3(BJ)": 66.3, "r²SCAN-D4": 67.3, "LC-ωPBE-D3(BJ)": 74.7, "ωB97M-V in C-PCM": 53.2}, {"member": "NH₂O⁻", "note": "Associative. Its record lists a doubt.", "ωB97M-V": 81.0, "PBE0-D3(BJ)": 79.7, "r²SCAN-D4": 74.8, "LC-ωPBE-D3(BJ)": 90.5, "ωB97M-V in C-PCM": 71.3}, {"member": "H₂O₂, as an oxidant", "note": "Oxidation in several steps.", "ωB97M-V": 150.3, "PBE0-D3(BJ)": 140.6, "LC-ωPBE-D3(BJ)": 173.1, "ωB97M-V in C-PCM": 153.0}, {"member": "HO₂⁻, as an oxidant", "note": "Oxidation in one step.", "ωB97M-V": 95.8, "PBE0-D3(BJ)": 85.7, "r²SCAN-D4": 52.8, "LC-ωPBE-D3(BJ)": 125.5, "ωB97M-V in C-PCM": 80.2}, {"member": "peracetic acid, as an oxidant", "note": "Oxidation in several steps.", "ωB97M-V": 106.2, "PBE0-D3(BJ)": 93.6, "r²SCAN-D4": 66.7, "LC-ωPBE-D3(BJ)": 131.4, "ωB97M-V in C-PCM": 115.0}, {"member": "H₂O₂ with HF, as an oxidant", "note": "Oxidation in several steps. Its zero leaves out the coming together of HF and H₂O₂ from a dilute bath, whose free energy is +10 kJ/mol by ωB97M-V at 1 mol/L, from three waters round each.", "ωB97M-V": 134.8, "PBE0-D3(BJ)": 123.2, "r²SCAN-D4": 92.9, "LC-ωPBE-D3(BJ)": 154.1, "ωB97M-V in C-PCM": 135.0}, {"member": "H₂O₂ with F⁻, as an oxidant", "note": "Oxidation in one step. Its zero leaves out the coming together of F⁻ and H₂O₂ from a dilute bath, whose free energy is −6 kJ/mol by ωB97M-V at 1 mol/L, from three waters round each.", "ωB97M-V": 165.7, "PBE0-D3(BJ)": 146.1, "r²SCAN-D4": 106.1, "LC-ωPBE-D3(BJ)": 195.4, "ωB97M-V in C-PCM": 151.4}, {"member": "H₂O₂ with NH₃, as an oxidant", "note": "Oxidation in one step. Its zero leaves out the coming together of NH₃ and H₂O₂ from a dilute bath, whose free energy is +3 kJ/mol by ωB97M-V at 1 mol/L, from three waters round each.", "ωB97M-V": 113.6, "PBE0-D3(BJ)": 99.1, "r²SCAN-D4": 68.7, "LC-ωPBE-D3(BJ)": 135.3, "ωB97M-V in C-PCM": 108.5}, {"member": "H₂O₂ with HCl, as an oxidant", "note": "Oxidation in several steps. Its zero leaves out the coming together of Cl⁻, H₃O⁺ and H₂O₂ from a dilute bath, whose free energy is +42 kJ/mol by ωB97M-V at 1 mol/L, from three waters round each.", "ωB97M-V": 118.2, "PBE0-D3(BJ)": 114.0, "r²SCAN-D4": 87.2, "LC-ωPBE-D3(BJ)": 142.7, "ωB97M-V in C-PCM": 112.4}, {"member": "peracetic acid with HF, as an oxidant", "note": "Oxidation in several steps. Its zero leaves out the coming together of C₂H₄O₃ and HF from a dilute bath, whose free energy is +7 kJ/mol by ωB97M-V at 1 mol/L, from three waters round each. Its record lists a doubt.", "ωB97M-V": 110.2, "PBE0-D3(BJ)": 93.7, "r²SCAN-D4": 59.0, "LC-ωPBE-D3(BJ)": 133.6, "ωB97M-V in C-PCM": 120.0}, {"member": "H₂SO₅, as an oxidant", "note": "Oxidation in several steps. Its zero leaves out the coming together of HSO₅⁻ and H₃O⁺ from a dilute bath, whose free energy is +20 kJ/mol by ωB97M-V at 1 mol/L, from three waters round each. Its record lists a doubt.", "ωB97M-V": 104.0, "PBE0-D3(BJ)": 88.9, "r²SCAN-D4": 58.0, "LC-ωPBE-D3(BJ)": 124.7, "ωB97M-V in C-PCM": 116.2}]}, {"quantity": "the path's highest free energy above the separate reactants at 25 °C, in kJ/mol", "methods_and_checks": ["Each cluster is a free molecule, whose name gives the bond that breaks after a dash, or as atoms 1 and 2 of its SMILES, and one step's rate isn't a film's etch rate. The functionals' values are def2-TZVPD single points by PySCF 2.15.1, in SMD water unless another continuum is named, on B3LYP-D4's structures, which a learned potential proposed, and with B3LYP-D4's vibrations. Any CCSD(T) is Psi4 1.11's DLPNO, with MP2's correction to the basis limit and ωB97M-V's solvation. The separate reactants are the cluster alone, and the etchant with its waters, each at 1 mol/L but for water, which is pure. Every method's barrier is along the path whose top is the lowest found by ωB97M-V, though it may start from a minimum beside that path, and every method's highest free energy is on that same path, which needn't be the lowest by the other methods. These calculations missed their check against measurements. ωB97M-V's barriers are 13 kJ/mol (17%) off on average for molecules in water, and order 49 of 53 clearly different pairs rightly, but its differences are about as far off as the measured ones are large. Against films' etch rates it's 27 kJ/mol (30%) off for Si, Ge and their compounds, and 44 (54%) too low for metals' oxides. It orders only 24 of 35 clear pairs of films rightly, and wrongly makes nitride faster than silica in dilute HF, and Ge slower than Si in H₂O₂.", {"for": ["OH⁻", "H₃O⁺ (hydrolysis)", "water, helped by H₃PO₄", "water, helped by NH₃", "OH⁻ with N(CH₃)₄⁺"], "about": "Water's own path also runs in such a bath, so a barrier above water's doesn't mean that this etchant slows the step."}, {"for": ["H₃O⁺ (hydrolysis)"], "about": "H₃O⁺ has to stay beside the bond, and one of its own few waters attacks, so its barrier is probably higher than in a bath. "}, {"for": ["HF with H₃O⁺", "F⁻ with NH₄⁺", "HF₂⁻ with NH₄⁺", "OH⁻ with N(CH₃)₄⁺", "H₂O₂ with HF, as an oxidant", "H₂O₂ with F⁻, as an oxidant", "H₂O₂ with NH₃, as an oxidant", "H₂O₂ with HCl, as an oxidant", "peracetic acid with HF, as an oxidant", "H₂SO₅, as an oxidant"], "about": "The etchant's parts start together, and the cost of bringing them together from a dilute bath is left out."}, {"for": ["H₂O₂, as an oxidant", "HO₂⁻, as an oxidant", "peracetic acid, as an oxidant", "H₂O₂ with HF, as an oxidant", "H₂O₂ with F⁻, as an oxidant", "H₂O₂ with NH₃, as an oxidant", "H₂O₂ with HCl, as an oxidant", "peracetic acid with HF, as an oxidant", "H₂SO₅, as an oxidant"], "about": "In our oxidations by peroxides, ωB97M-V is on average 14 kJ/mol (about 12% of the barrier) above CCSD(T) at 100 highest saddles whose O–O is over 1.7 Å, by up to 49, but on average level with it at 292 shorter ones. So a barrier with a long O–O is probably too high, and its choice between two mechanisms with unlike O–O lengths is unreliable."}, {"for": ["H₂O₂, as an oxidant", "HO₂⁻, as an oxidant", "peracetic acid, as an oxidant", "H₂O₂ with HF, as an oxidant", "H₂O₂ with F⁻, as an oxidant", "H₂O₂ with NH₃, as an oxidant", "H₂O₂ with HCl, as an oxidant", "peracetic acid with HF, as an oxidant", "H₂SO₅, as an oxidant"], "about": "The products' complex is the lowest oxidised form that was found, which may lie further steps beyond the last saddle."}], "members": [{"member": "water", "ωB97M-V": 141.8, "PBE0-D3(BJ)": 141.6, "r²SCAN-D4": 136.6, "LC-ωPBE-D3(BJ)": 156.0, "ωB97M-V in C-PCM": 151.2}, {"member": "OH⁻", "ωB97M-V": 78.8, "PBE0-D3(BJ)": 76.5, "r²SCAN-D4": 67.8, "LC-ωPBE-D3(BJ)": 89.6, "ωB97M-V in C-PCM": 70.1}, {"member": "H₃O⁺ (hydrolysis)", "ωB97M-V": 168.7, "PBE0-D3(BJ)": 168.3, "r²SCAN-D4": 165.5, "LC-ωPBE-D3(BJ)": 184.0, "ωB97M-V in C-PCM": 188.2}, {"member": "HF", "ωB97M-V": 134.2, "PBE0-D3(BJ)": 135.8, "r²SCAN-D4": 127.7, "LC-ωPBE-D3(BJ)": 148.9, "ωB97M-V in C-PCM": 145.4}, {"member": "F⁻", "ωB97M-V": 126.4, "PBE0-D3(BJ)": 124.6, "r²SCAN-D4": 112.9, "LC-ωPBE-D3(BJ)": 138.9, "ωB97M-V in C-PCM": 115.1}, {"member": "HF₂⁻", "ωB97M-V": 134.4, "PBE0-D3(BJ)": 131.1, "r²SCAN-D4": 118.2, "LC-ωPBE-D3(BJ)": 146.6, "ωB97M-V in C-PCM": 125.4}, {"member": "HF with H₃O⁺", "ωB97M-V": 139.3, "PBE0-D3(BJ)": 144.3, "r²SCAN-D4": 143.5, "LC-ωPBE-D3(BJ)": 157.7, "ωB97M-V in C-PCM": 169.4}, {"member": "F⁻ with NH₄⁺", "ωB97M-V": 135.8, "PBE0-D3(BJ)": 138.2, "r²SCAN-D4": 127.4, "LC-ωPBE-D3(BJ)": 148.9, "ωB97M-V in C-PCM": 132.7}, {"member": "HF₂⁻ with NH₄⁺", "ωB97M-V": 137.0, "PBE0-D3(BJ)": 139.2, "r²SCAN-D4": 132.9, "LC-ωPBE-D3(BJ)": 153.1, "ωB97M-V in C-PCM": 138.8}, {"member": "water, helped by H₃PO₄", "ωB97M-V": 149.3, "PBE0-D3(BJ)": 145.8, "r²SCAN-D4": 142.5, "LC-ωPBE-D3(BJ)": 160.7, "ωB97M-V in C-PCM": 165.6}, {"member": "water, helped by NH₃", "ωB97M-V": 116.0, "PBE0-D3(BJ)": 107.0, "r²SCAN-D4": 97.9, "LC-ωPBE-D3(BJ)": 118.1, "ωB97M-V in C-PCM": 115.7}, {"member": "OH⁻ with N(CH₃)₄⁺", "ωB97M-V": 67.1, "PBE0-D3(BJ)": 66.3, "r²SCAN-D4": 67.3, "LC-ωPBE-D3(BJ)": 74.7, "ωB97M-V in C-PCM": 53.2}, {"member": "NH₂O⁻", "ωB97M-V": 81.0, "PBE0-D3(BJ)": 79.7, "r²SCAN-D4": 74.8, "LC-ωPBE-D3(BJ)": 90.5, "ωB97M-V in C-PCM": 71.3}, {"member": "H₂O₂, as an oxidant", "ωB97M-V": 150.3, "PBE0-D3(BJ)": 140.6, "LC-ωPBE-D3(BJ)": 173.1, "ωB97M-V in C-PCM": 153.0}, {"member": "HO₂⁻, as an oxidant", "ωB97M-V": 95.8, "PBE0-D3(BJ)": 85.7, "r²SCAN-D4": 52.8, "LC-ωPBE-D3(BJ)": 125.5, "ωB97M-V in C-PCM": 80.2}, {"member": "peracetic acid, as an oxidant", "ωB97M-V": 106.2, "PBE0-D3(BJ)": 93.6, "r²SCAN-D4": 66.7, "LC-ωPBE-D3(BJ)": 131.4, "ωB97M-V in C-PCM": 115.0}, {"member": "H₂O₂ with HF, as an oxidant", "ωB97M-V": 134.8, "PBE0-D3(BJ)": 123.2, "r²SCAN-D4": 92.9, "LC-ωPBE-D3(BJ)": 154.1, "ωB97M-V in C-PCM": 135.0}, {"member": "H₂O₂ with F⁻, as an oxidant", "ωB97M-V": 165.7, "PBE0-D3(BJ)": 146.1, "r²SCAN-D4": 106.1, "LC-ωPBE-D3(BJ)": 195.4, "ωB97M-V in C-PCM": 151.4}, {"member": "H₂O₂ with NH₃, as an oxidant", "ωB97M-V": 113.6, "PBE0-D3(BJ)": 99.1, "r²SCAN-D4": 68.7, "LC-ωPBE-D3(BJ)": 135.3, "ωB97M-V in C-PCM": 108.5}, {"member": "H₂O₂ with HCl, as an oxidant", "ωB97M-V": 118.2, "PBE0-D3(BJ)": 114.0, "r²SCAN-D4": 87.2, "LC-ωPBE-D3(BJ)": 142.7, "ωB97M-V in C-PCM": 112.4}, {"member": "peracetic acid with HF, as an oxidant", "ωB97M-V": 110.2, "PBE0-D3(BJ)": 93.7, "r²SCAN-D4": 59.0, "LC-ωPBE-D3(BJ)": 133.6, "ωB97M-V in C-PCM": 120.0}, {"member": "H₂SO₅, as an oxidant", "ωB97M-V": 104.0, "PBE0-D3(BJ)": 88.9, "r²SCAN-D4": 58.0, "LC-ωPBE-D3(BJ)": 124.7, "ωB97M-V in C-PCM": 116.2}]}, {"quantity": "the free energy of the whole reaction with the neutral reagent, between separate molecules with no explicit water at 25 °C, in kJ/mol", "methods_and_checks": ["Each cluster is a free molecule, whose name gives the bond that breaks after a dash, or as atoms 1 and 2 of its SMILES, and one step's rate isn't a film's etch rate. The functionals' values are def2-TZVPD single points by PySCF 2.15.1, in SMD water unless another continuum is named, on B3LYP-D4's structures, which a learned potential proposed, and with B3LYP-D4's vibrations. Any CCSD(T) is Psi4 1.11's DLPNO, with MP2's correction to the basis limit and ωB97M-V's solvation. The separate reactants are the cluster alone, and the etchant with its waters, each at 1 mol/L but for water, which is pure.", "Against eight measured equilibria, ωB97M-V's net reactions are 28 kJ/mol (109%) too favourable for the four in which HF replaces a borate's OH, and 6 (47%) off on average for the rest.", {"for": ["HF"], "about": "Against the NBS tables (Wagman et al., J. Phys. Chem. Ref. Data 11, Suppl. 2, 1982), ωB97M-V in SMD hydrates a lone HF 14 kJ/mol (43%) too weakly, and a water 4 kJ/mol (16%) too strongly, which by itself makes the side with HF too high."}], "members": [{"member": "water", "ωB97M-V": -18.9, "PBE0-D3(BJ)": -6.4, "r²SCAN-D4": -17.4, "LC-ωPBE-D3(BJ)": -14.8, "CCSD(T)": -12.7, "ωB97M-V in C-PCM": -18.7}, {"member": "HF", "ωB97M-V": -50.6, "PBE0-D3(BJ)": -35.5, "r²SCAN-D4": -49.3, "LC-ωPBE-D3(BJ)": -45.6, "CCSD(T)": -39.9, "ωB97M-V in C-PCM": -47.0}, {"member": "H₂O₂, as an oxidant", "ωB97M-V": -367.7, "PBE0-D3(BJ)": -350.6, "r²SCAN-D4": -360.7, "LC-ωPBE-D3(BJ)": -366.3, "CCSD(T)": -373.7, "ωB97M-V in C-PCM": -362.1}, {"member": "peracetic acid, as an oxidant", "ωB97M-V": -371.0, "PBE0-D3(BJ)": -351.6, "r²SCAN-D4": -354.6, "LC-ωPBE-D3(BJ)": -370.7, "CCSD(T)": -374.3, "ωB97M-V in C-PCM": -363.6}, {"member": "H₂SO₅, as an oxidant", "ωB97M-V": -389.9, "PBE0-D3(BJ)": -372.7, "r²SCAN-D4": -375.3, "LC-ωPBE-D3(BJ)": -392.0, "CCSD(T)": -393.5, "ωB97M-V in C-PCM": -383.4}], "agreement": {"margin": 4.0, "all methods": {"on_each_member's_sign": {"agree": 5, "disagree": 0}, "on_each_pair's_order": {"agree": 9, "disagree": 1}}, "PBE0-D3(BJ) against ωB97M-V": {"on_each_member's_sign": {"agree": 5, "disagree": 0}, "on_each_pair's_order": {"agree": 9, "disagree": 0, "too_close_to_tell": 1}, "mean_difference": 16.3, "mean_absolute_difference_as_percent_of_the_mean_size": 6.8, "mean_absolute_difference_in_changes_between_members_as_percent_of_their_mean_size": 1.5}, "r²SCAN-D4 against ωB97M-V": {"on_each_member's_sign": {"agree": 5, "disagree": 0}, "on_each_pair's_order": {"agree": 9, "disagree": 0, "too_close_to_tell": 1}, "mean_difference": 8.16, "mean_absolute_difference_as_percent_of_the_mean_size": 3.4, "mean_absolute_difference_in_changes_between_members_as_percent_of_their_mean_size": 4.1}, "LC-ωPBE-D3(BJ) against ωB97M-V": {"on_each_member's_sign": {"agree": 5, "disagree": 0}, "on_each_pair's_order": {"agree": 9, "disagree": 0, "too_close_to_tell": 1}, "mean_difference": 1.74, "mean_absolute_difference_as_percent_of_the_mean_size": 1.1, "mean_absolute_difference_in_changes_between_members_as_percent_of_their_mean_size": 1.7}, "CCSD(T) against ωB97M-V": {"on_each_member's_sign": {"agree": 5, "disagree": 0}, "on_each_pair's_order": {"agree": 9, "disagree": 0, "too_close_to_tell": 1}, "mean_difference": 0.8, "mean_absolute_difference_as_percent_of_the_mean_size": 2.5, "mean_absolute_difference_in_changes_between_members_as_percent_of_their_mean_size": 4.1}, "ωB97M-V in C-PCM against ωB97M-V": {"on_each_member's_sign": {"agree": 5, "disagree": 0}, "on_each_pair's_order": {"agree": 9, "disagree": 0, "too_close_to_tell": 1}, "mean_difference": 4.66, "mean_absolute_difference_as_percent_of_the_mean_size": 1.9, "mean_absolute_difference_in_changes_between_members_as_percent_of_their_mean_size": 1.6}}}]}